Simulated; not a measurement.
{"reaction": "[Mn(H₂O)₆]²⁺ + C₂H₇NO ⇌ [Mn(C₂H₇NO)(H₂O)₄]²⁺ + 2 H₂O", "what": "Binding of C₂H₇NO, to give Mn(II) with 1 × ethanolamine, at a net charge of +2", "ligand": {"name": "ethanolamine", "as_a_neutral_molecule": "C₂H₇NO", "SMILES_without_its_movable_protons,_and_with_its_donors_numbered": "[NH2:1]CC[O-:2]"}, "about": "An equilibrium in water at 25 °C and infinite dilution, of the sort that decides what wet etches, cleans and polishes dissolve and keep in solution. A complex here has one central atom, and is given in its lowest form found, with whatever number of bound waters that has. Ions and ligands are crossed to fill series, so many of these species would really precipitate, polymerise or react further, or form too slowly to be seen, and none of that is considered.", "series": ["Binding of C₂H₇NO, to give M(II) with 1 × ethanolamine, at a net charge of +2", "Binding of L, with a charge of 0, to give Mn(II) with 1 × L, at a net charge of +2", "Binding of C₂H₇NO, to give Mn(II) with n × ethanolamine, at a net charge of +2"], "method": {"solvent": "There are two models of the water, both inside a continuum. The fuller one gives each solute 12 explicit outer waters, beyond any that are bound to its centre. The other has no outer waters. The continuum has no hydrogen bonds, and hydrates small or highly charged ions too weakly, so without outer waters a reaction that neutralises charge is often too favourable by many powers of ten.", "structures": "The learned potential OrbMol-v2, with a cheap continuum and corrections from DFT, searched the number of bound waters, the donors, the protons' places, the shape and the conformation. The lowest forms were then relaxed in B3LYP-D4 by PySCF, in C-PCM water with SMD's radii, with def2-SVP on H to F, def2-TZVP on heavier atoms (less the main groups' f functions), and diffuse functions on N, chalcogens and halogens. They were ranked by their free energy in ωB97M-V, the main method, less 8 kJ/mol for each bound water, which is our estimate of its gain from outer waters. The lowest was given outer waters, as were any close second and any likely form with one or two more bound waters, which may last only among outer ones. The lowest of those was then taken, by that method and the potential's vibrations, or by DFT's own where those were in doubt. It's used in every method. The model with no outer waters uses the form from which that cluster was begun, which needn't be its own lowest. Except under its clusters, a species is described below as it is with no outer waters.", "outer_waters": "The learned potential searched about 250 arrangements of the outer waters on that form, and B3LYP-D4 relaxed the whole of the likeliest cluster in which the solute keeps its protons and ligands. Its vibrations are from one-sided differences of DFT's forces, less the potential's estimate of their anharmonic error. A solute X has the chemical potential of X(H₂O)₁₂, less that of (H₂O)₁₂ at a twelfth of the liquid's concentration. One minimum so stands for the liquid's many arrangements. Bound waters may come off as it relaxes, which leaves more than 12 outer ones, and those further ones are subtracted at water's own chemical potential. The solute's conformation isn't searched again among the waters, so it may keep an inner hydrogen bond that they would really open. A free ligand, or an ion with only water's ligands, usually has the mean of two or three independent searches. Any CCSD(T) value with outer waters is ωB97M-V's, plus what CCSD(T) changes in the reaction without them, in which each proton is for this counted as H₃O⁺ less H₂O. There is none if a species has another form among the waters.", "free_energies": "All methods share the terms for nuclear motion: a rigid rotor with B3LYP-D4's unscaled harmonic vibrations, from differences of its forces, with Grimme's free-rotor entropy for modes under about 100 cm⁻¹. Small imaginary wavenumbers, which waters' nearly free turns often give, count as real. The terms include the spin's multiplicity and the symmetry number, which for a complex and its clusters is that of its donors on the nearest ideal polyhedron, halved if it's chiral and its ligand isn't. A linear complex has the whole molecule's, if that is larger. Other forms, conformers and orbital degeneracy aren't counted. Solutes are at 1 mol/L, and water is the pure liquid.", "energies": "Final energies are single points by PySCF, in the def2-TZVPD basis with density fitting, in SMD's continuum of water at 25 °C, with SMD18's radii for Br and I and at least 2 Å for each metal. Elements past Kr have def2's scalar-relativistic core potentials, and there is no other relativity, no spin–orbit coupling and no counterpoise correction. The second continuum is C-PCM, with 1.2 times the van der Waals radii (1.32 Å for H, and at least 2.4 Å for metals) and no surface tensions. The values in a vacuum are on the same structures. There most ions with two or more negative charges don't bind their last electrons, which only the basis holds in. Open shells are unrestricted. Several fillings of the centre's open shell were tried where its levels lie close.", "water": "With outer waters, a water molecule's chemical potential is the step from (H₂O)₁₂ to (H₂O)₁₃, by the means of about 16 searches of each. Without them, it's that of one molecule in the continuum, at 55.34 mol/L.", "properties": "Charges, spins and Wiberg's bond orders are of ωB97M-V's orbitals in SMD, in intrinsic atomic orbitals that are built on the free atoms' Hartree–Fock orbitals. The frontier levels are that calculation's too, where the lowest empty one is often a diffuse state, and the dipole is about the centre of mass.", "tests": "Of 464 species that were searched again with twice the starts, 13 came out over 14 kJ/mol lower with outer waters, which is 2.5 powers of ten in a constant, and 13 as much higher. The largest fall was 25 kJ/mol. Of 925 searches of outer waters on ions that had several, 1 ended over 25 kJ/mol above their middle one, or the lower of two. Such a stray is left out, but wouldn't be noticed in a complex with a ligand, which nearly always has only one. In 189 reactions with no outer waters, ωB97M-V/def2-QZVPPD was 2.9 kJ/mol from the main method on average (4.2% of their free energies' mean size). In 189 reactions with no outer waters, ωB97M-V by Psi4 was 0.9 kJ/mol from the main method on average (1.3% of their free energies' mean size).", "runs": "The runs below include those on rival forms, whose warnings needn't apply to the forms that are used."}, "doubts": ["Some of these results are doubtful; see the notes after them."], "results": [{"model": "with 12 outer waters", "equation": "[Mn(H₂O)₆]²⁺ + C₂H₇NO ⇌ [Mn(C₂H₇NO)(H₂O)₄]²⁺ + 2 H₂O", "known_error": "Against 553 binding constants that were measured, or follow from measured constants, ωB97M-V's values with 12 outer waters were 2.5 powers of ten off on average (50% of their mean size), with a mean error of +1.8. The other methods' average misses were: PBE0-D3(BJ) 3.3, r²SCAN-D4 2.9, CCSD(T) 2.5 (on 131). Between like-charged cases that differ only in the ion or the ligand, the 2741 changes were off by 67% of their measured mean size, and 92% of the 1754 of a power of ten or more had the right sign. Within one oxidation state, the 2708 changes were off by 67% of their measured mean size, and 92% of the 1736 of a power of ten or more had the right sign. The check of ωB97M-V, whose marks were 2 powers of ten, 50% and 85%, was missed. For the 172 with a ligand that we class, like this one, as binding by two donors, the mean error was +2.3, with a standard deviation of 1.8. For the 78 with this case's charges, the mean error was +2.4, with a standard deviation of 1.8. For the 22 with this ion, the mean error was +1.9, with a standard deviation of 3.3. Too few have this ligand to give an error for those.", "scatter": "Independent searches of one solute's outer waters scatter by about 6 kJ/mol, which here is a standard deviation of about 1.4 in the value.", "log₁₀ K of binding": {"ωB97M-V": 3.0, "PBE0-D3(BJ)": 3.7, "r²SCAN-D4": 2.8}, "agreement": "The 3 methods agree in sign, and span 0.9, or 30% of ωB97M-V's value. They share the structures and the model of the water, whose errors aren't in that spread."}, {"model": "with no outer waters", "equation": "[Mn(H₂O)₆]²⁺ + C₂H₇NO ⇌ [Mn(C₂H₇NO)(H₂O)₄]²⁺ + 2 H₂O", "known_error": "Against 553 binding constants that were measured, or follow from measured constants, ωB97M-V's values with no outer waters were 9.3 powers of ten off on average (185% of their mean size), with a mean error of +9.3. The other methods' average misses were: PBE0-D3(BJ) 10.0, r²SCAN-D4 10.1, LC-ωPBE-D3(BJ) 10.4, CCSD(T) 9.1 (on 188). Between like-charged cases that differ only in the ion or the ligand, the 2741 changes were off by 121% of their measured mean size, and 93% of the 1754 of a power of ten or more had the right sign. Within one oxidation state, the 2708 changes were off by 120% of their measured mean size, and 93% of the 1736 of a power of ten or more had the right sign. The check of ωB97M-V, whose marks were 2 powers of ten, 50% and 85%, was missed. For the 172 with a ligand that we class, like this one, as binding by two donors, the mean error was +9.8, with a standard deviation of 4.6. For the 78 with this case's charges, the mean error was +4.3, with a standard deviation of 3.5. For the 22 with this ion, the mean error was +7.7, with a standard deviation of 5.3. Too few have this ligand to give an error for those.", "log₁₀ K of binding": {"ωB97M-V": 4.6, "PBE0-D3(BJ)": 5.1, "r²SCAN-D4": 4.3, "LC-ωPBE-D3(BJ)": 6.0}, "agreement": "The 4 methods agree in sign, and span 1.7, or 37% of ωB97M-V's value. They share the structures and the model of the water, whose errors aren't in that spread.", "in_another_continuum": {"ωB97M-V in C-PCM": 6.4}}], "free_energy's_parts_kJ_per_mol": {"ωB97M-V energy in a vacuum": -65.1, "ωB97M-V SMD solvation": 44.7, "B3LYP-D4 nuclear motion, with spin and symmetry": -5.7, "total with no outer waters": -26.1, "ωB97M-V change to the model with outer waters": 9.0, "total with 12 outer waters": -17.2}, "species": [{"species": "[Mn(H₂O)₆]²⁺", "spin": "sextet", "spins_tried": ["sextet"], "ωB97M-V_⟨S²⟩": 8.752, "coordination_number": 6, "shape": "octahedral", "bonds_to_the_centre": [{"donor": "H₂O", "B3LYP-D4_lengths_Å": [2.21, 2.212, 2.213, 2.213, 2.215, 2.215], "ωB97M-V_bond_orders": [0.15, 0.15, 0.15, 0.15, 0.15, 0.15]}], "ωB97M-V_charges_e": {"Mn": 1.48, "H₂O, on average": 0.09}, "ωB97M-V_spin_on_the_centre": 4.81, "most_positive_proton": {"on": "O", "ωB97M-V_charge_e": 0.435, "B3LYP-D4_bond_length_Å": 0.971}, "ωB97M-V_levels_eV": {"highest filled": -10.016, "lowest empty": 0.285}, "ωB97M-V_dipole_D": 3.4, "ωB97M-V_SMD_solvation_energy_kJ_per_mol": -900.8, "B3LYP-D4_zero_point_energy_kJ_per_mol": 376.2, "symmetry_number": 24, "searched": {"relaxations by the learned potential": 264, "constitutions ranked by DFT": 10, "forms that DFT began to relax": 6}, "other_forms": [{"form": "[Mn(H₂O)₇]²⁺", "spin": "sextet", "shape": "capped trigonal prismatic", "donors": {"H₂O": 7}, "free_energy_above_it_with_no_outer_waters_kJ_per_mol": {"ωB97M-V": 15.7, "PBE0-D3(BJ)": 20.6, "r²SCAN-D4": 13.2, "LC-ωPBE-D3(BJ)": 22.6}}, {"form": "[Mn(H₂O)₅]²⁺", "spin": "sextet", "shape": "trigonal bipyramidal", "donors": {"H₂O": 5}, "free_energy_above_it_with_no_outer_waters_kJ_per_mol": {"ωB97M-V": 18.7, "PBE0-D3(BJ)": 15.2, "r²SCAN-D4": 19.7, "LC-ωPBE-D3(BJ)": 13.6}}], "forms_compared_with_outer_waters": {"about": "Each is from its own search, and as DFT left it. Their free energies are by ωB97M-V and the learned potential's vibrations, and are unsure by about 10 kJ/mol. ", "forms": [{"form": "[Mn(H₂O)₆]²⁺", "spin": "sextet", "shape": "octahedral", "donors": {"H₂O": 6}, "free_energy_kJ_per_mol": 0}, {"form": "[Mn(H₂O)₇]²⁺", "spin": "sextet", "shape": "capped trigonal prismatic", "donors": {"H₂O": 7}, "free_energy_kJ_per_mol": 14}]}, "its_clusters_with_outer_waters": [{"hydrogen_bonds_given_to_the_outer_waters": 12, "hydrogen_bonds_taken_from_them": 3, "ωB97M-V_charge_on_them_e": 0.6, "B3LYP-D4_bonds_to_the_centre_Å": {"H₂O": [2.188, 2.193, 2.224, 2.242, 2.256, 2.274]}, "ωB97M-V_chemical_potential_less_that_with_no_outer_waters_kJ_per_mol": -12.7}, {"hydrogen_bonds_given_to_the_outer_waters": 12, "hydrogen_bonds_taken_from_them": 4, "ωB97M-V_charge_on_them_e": 0.56, "B3LYP-D4_bonds_to_the_centre_Å": {"H₂O": [2.191, 2.219, 2.229, 2.239, 2.254, 2.256]}, "ωB97M-V_chemical_potential_less_that_with_no_outer_waters_kJ_per_mol": -19.8}]}, {"species": "C₂H₇NO", "spin": "singlet", "the_ligands'_movable_protons_are_on": {"alcohol O": 1}, "most_positive_proton": {"on": "O", "ωB97M-V_charge_e": 0.397, "B3LYP-D4_bond_length_Å": 0.97}, "ωB97M-V_most_negative_donor's_charge_e": -0.72, "ωB97M-V_levels_eV": {"highest filled": -9.259, "lowest empty": 1.244}, "ωB97M-V_dipole_D": 1.69, "ωB97M-V_SMD_solvation_energy_kJ_per_mol": -39.8, "B3LYP-D4_zero_point_energy_kJ_per_mol": 255.5, "symmetry_number": 1, "searched": {"relaxations by the learned potential": 132, "constitutions ranked by DFT": 2, "forms that DFT began to relax": 4}, "its_clusters_with_outer_waters": [{"hydrogen_bonds_given_to_the_outer_waters": 1, "hydrogen_bonds_taken_from_them": 3, "ωB97M-V_charge_on_them_e": -0.17, "ωB97M-V_chemical_potential_less_that_with_no_outer_waters_kJ_per_mol": 5.1}, {"hydrogen_bonds_given_to_the_outer_waters": 2, "hydrogen_bonds_taken_from_them": 3, "ωB97M-V_charge_on_them_e": -0.16, "ωB97M-V_chemical_potential_less_that_with_no_outer_waters_kJ_per_mol": 7.3}, {"hydrogen_bonds_given_to_the_outer_waters": 1, "hydrogen_bonds_taken_from_them": 2, "ωB97M-V_charge_on_them_e": -0.12, "ωB97M-V_chemical_potential_less_that_with_no_outer_waters_kJ_per_mol": 11.8}]}, {"species": "[Mn(C₂H₇NO)(H₂O)₄]²⁺", "spin": "sextet", "spins_tried": ["sextet"], "ωB97M-V_⟨S²⟩": 8.752, "coordination_number": 6, "shape": "octahedral", "opposite_each_other": ["H₂O and H₂O", "H₂O and alcohol OH of C₂H₇NO", "H₂O and amine N of C₂H₇NO"], "bonds_to_the_centre": [{"donor": "amine N of C₂H₇NO", "B3LYP-D4_lengths_Å": [2.236], "ωB97M-V_bond_orders": [0.2]}, {"donor": "alcohol OH of C₂H₇NO", "B3LYP-D4_lengths_Å": [2.249], "ωB97M-V_bond_orders": [0.14]}, {"donor": "H₂O", "B3LYP-D4_lengths_Å": [2.21, 2.213, 2.229, 2.232], "ωB97M-V_bond_orders": [0.15, 0.15, 0.14, 0.14]}], "ωB97M-V_charges_e": {"Mn": 1.46, "C₂H₇NO": 0.2, "H₂O, on average": 0.09}, "ωB97M-V_spin_on_the_centre": 4.81, "the_ligands'_movable_protons_are_on": {"alcohol O, bound to the centre": 1}, "most_positive_proton": {"on": "O", "ωB97M-V_charge_e": 0.436, "B3LYP-D4_bond_length_Å": 0.971}, "ωB97M-V_levels_eV": {"highest filled": -9.288, "lowest empty": 0.385}, "ωB97M-V_dipole_D": 5.66, "ωB97M-V_SMD_solvation_energy_kJ_per_mol": -834.3, "B3LYP-D4_zero_point_energy_kJ_per_mol": 515.2, "symmetry_number": 1, "searched": {"relaxations by the learned potential": 528, "constitutions ranked by DFT": 59, "forms that DFT began to relax": 11}, "other_forms": [{"form": "[Mn(C₂H₇NO)(H₂O)₅]²⁺", "spin": "sextet", "shape": "octahedral", "donors": {"amine N of C₂H₇NO": 1, "H₂O": 5}, "the_ligands'_movable_protons_are_on": {"alcohol O": 1}, "free_energy_above_it_with_no_outer_waters_kJ_per_mol": {"ωB97M-V": 16.6, "PBE0-D3(BJ)": 14.4, "r²SCAN-D4": 12.9, "LC-ωPBE-D3(BJ)": 20.6}}, {"form": "[Mn(C₂H₇NO)(H₂O)₃]²⁺", "spin": "sextet", "shape": "trigonal bipyramidal", "donors": {"amine N of C₂H₇NO": 1, "alcohol OH of C₂H₇NO": 1, "H₂O": 3}, "the_ligands'_movable_protons_are_on": {"alcohol O, bound to the centre": 1}, "free_energy_above_it_with_no_outer_waters_kJ_per_mol": {"ωB97M-V": 15.7, "PBE0-D3(BJ)": 11.6, "r²SCAN-D4": 15.9, "LC-ωPBE-D3(BJ)": 10.1}}], "B3LYP-D4_harmonic_wavenumbers_cm⁻¹": "46 51 55 59 87 96 99 100 108 111 120 130 133 199 217 233 274 287 297 301 327 329 335 340 356 402 479 484 488 492 501 584 866 888 990 1014 1060 1087 1175 1218 1287 1322 1391 1440 1454 1471 1574 1575 1576 1579 1584 3047 3056 3109 3119 3475 3547 3752 3752 3754 3755 3780 3826 3830 3830 3831", "B3LYP-D4_atoms_Å": "Mn 0.000 0.000 0.000; N -0.879 1.047 1.769; C 0.194 1.784 2.473; C 1.422 0.906 2.608; O 1.787 0.469 1.282; H -1.630 1.690 1.506; H -1.303 0.361 2.400; H -0.119 2.121 3.474; H 0.440 2.675 1.877; H 1.208 0.025 3.235; H 2.252 1.472 3.057; O 1.238 -0.947 -1.571; O 0.231 1.920 -1.109; O -1.887 -0.347 -1.097; O -0.170 -2.012 0.950; H -0.033 1.935 -2.043; H 0.612 -2.330 1.431; H -2.689 -0.492 -0.570; H 1.722 -1.756 -1.338; H 2.510 -0.176 1.328; H -1.892 -1.044 -1.772; H 1.107 2.339 -1.082; H 1.879 -0.384 -2.036; H -0.445 -2.753 0.387", "forms_compared_with_outer_waters": {"about": "Each is from its own search, and as DFT left it. Their free energies are by ωB97M-V and the learned potential's vibrations, and are unsure by about 10 kJ/mol. ", "forms": [{"form": "[Mn(C₂H₇NO)(H₂O)₄]²⁺", "spin": "sextet", "shape": "octahedral", "donors": {"amine N of C₂H₇NO": 1, "alcohol OH of C₂H₇NO": 1, "H₂O": 4}, "the_ligands'_movable_protons_are_on": {"alcohol O, bound to the centre": 1}, "free_energy_kJ_per_mol": 0}, {"form": "[Mn(C₂H₇NO)(H₂O)₅]²⁺", "spin": "sextet", "shape": "octahedral", "donors": {"amine N of C₂H₇NO": 1, "H₂O": 5}, "the_ligands'_movable_protons_are_on": {"alcohol O": 1}, "free_energy_kJ_per_mol": 16}]}, "its_clusters_with_outer_waters": [{"hydrogen_bonds_given_to_the_outer_waters": 9, "hydrogen_bonds_taken_from_them": 4, "ωB97M-V_charge_on_them_e": 0.43, "B3LYP-D4_bonds_to_the_centre_Å": {"amine N of C₂H₇NO": [2.25], "alcohol OH of C₂H₇NO": [2.292], "H₂O": [2.207, 2.223, 2.226, 2.254]}, "ωB97M-V_chemical_potential_less_that_with_no_outer_waters_kJ_per_mol": -17.3}], "the_first_cluster's_B3LYP-D4_atoms_Å": "Mn 0.000 0.000 0.000; N -1.244 1.239 1.407; C -0.440 2.389 1.871; C 0.960 1.936 2.240; O 1.543 1.295 1.093; H -2.102 1.572 0.961; H -1.538 0.673 2.207; H -0.896 2.893 2.739; H -0.385 3.118 1.049; H 0.930 1.220 3.078; H 1.572 2.801 2.539; O 1.580 -0.891 -1.257; O -0.285 1.607 -1.555; O -1.674 -1.129 -0.937; O 0.205 -1.542 1.587; H -0.230 1.252 -2.482; H 0.917 -2.224 1.580; H -2.500 -0.605 -1.141; H 2.302 -1.390 -0.794; H 2.378 0.806 1.357; H -1.352 -1.524 -1.780; H 0.467 2.239 -1.480; H 2.038 -0.249 -1.857; H -0.622 -2.073 1.604; O -0.184 -2.012 -3.041; H -0.061 -2.900 -3.408; H 0.583 -1.843 -2.444; O 1.875 -3.755 1.511; H 1.165 -4.320 1.103; H 2.120 -4.180 2.346; O 0.144 0.593 -4.044; H -0.021 -0.360 -3.879; H 1.103 0.702 -3.874; O 2.088 2.882 -1.055; H 2.332 3.800 -0.871; H 2.018 2.421 -0.183; O -2.755 2.747 -1.098; H -2.994 3.364 -1.826; H -1.842 2.437 -1.300; O 2.696 0.967 -2.909; H 2.644 1.756 -2.318; H 3.622 0.893 -3.185; O -0.220 -5.075 0.428; H -0.932 -4.404 0.558; H -0.163 -5.204 -0.532; O -3.522 4.476 -3.147; H -3.114 5.354 -3.082; H -3.256 4.151 -4.022; O -2.013 -3.053 0.953; H -2.911 -3.155 1.301; H -2.067 -2.402 0.210; O 3.513 -2.187 0.105; H 3.014 -2.886 0.599; H 4.240 -2.632 -0.356; O 3.715 -0.040 1.785; H 3.763 -0.818 1.177; H 4.531 0.459 1.631; O -3.890 0.310 -1.307; H -3.554 1.247 -1.270; H -4.293 0.216 -2.183"}], "notes_on_the_results": {"doubts": ["[Mn(C₂H₇NO)(H₂O)₄]²⁺: In a cluster with outer waters: It has an imaginary wavenumber of 130i cm⁻¹, which was counted as real, so it may not be a minimum."]}, "run_times": ["a search by a learned potential (OrbMol-v2, with a cheap continuum), with single points by B3LYP-D4 in C-PCM water in PySCF, 4 runs (3 to 30 atoms): 18 to 563 s each on 8 vCPUs (AMD EPYC).", "relaxation of the likeliest forms by B3LYP-D4 in C-PCM water, in PySCF, 3 runs (19 to 24 atoms): 229 to 803 s each on 8 vCPUs (AMD EPYC).", "a search by a learned potential (OrbMol-v2, with a cheap continuum), with single points and forces by B3LYP-D4 in C-PCM water in PySCF, 3 runs (22 to 30 atoms): 303 to 908 s each on 8 vCPUs (AMD EPYC, Intel Xeon).", "relaxation of the likeliest forms by B3LYP-D4 in C-PCM water, in PySCF, 2 runs (3 to 11 atoms): 17 to 141 s each on 4 vCPUs (AMD EPYC, Intel Xeon).", "vibrations by B3LYP-D4 in C-PCM water, in PySCF, 2 runs (3 to 11 atoms): 5 to 93 s each on 4 vCPUs (AMD EPYC).", "def2-TZVPD single points in PySCF, in four functionals in SMD water, and in ωB97M-V also in C-PCM and a vacuum, 14 runs (3 to 27 atoms): 11 to 1,291 s each on 4 vCPUs (AMD EPYC, Intel Xeon).", "vibrations by B3LYP-D4 in C-PCM water, in PySCF, 6 runs (16 to 27 atoms): 174 to 958 s each on 16 vCPUs (AMD EPYC, Intel Xeon).", "a search of outer waters by a learned potential (OrbMol-v2, with a cheap continuum), 9 runs (47 to 63 atoms): 606 to 1,579 s each on 32 vCPUs (AMD EPYC, Intel Xeon).", "relaxation with outer waters by B3LYP-D4 in C-PCM water, in PySCF, 7 runs (47 to 58 atoms): 538 to 1,452 s each on 16 vCPUs (AMD EPYC, Intel Xeon).", "def2-TZVPD single points in PySCF, in three functionals in SMD water, 5 runs (47 to 55 atoms): 525 to 1,376 s each on 16 vCPUs (AMD EPYC, Intel Xeon).", "def2-TZVPD single points in PySCF, in three functionals in SMD water, 4 runs (58 to 63 atoms): 956 to 1,126 s each on 32 vCPUs (AMD EPYC, Intel Xeon).", "vibrations with outer waters by B3LYP-D4 in C-PCM water, in PySCF, 13 runs (47 to 60 atoms): 1,372 to 2,413 s each on 32 vCPUs (AMD EPYC, Intel Xeon).", "relaxation of the likeliest forms by B3LYP-D4 in C-PCM water, in PySCF, 2 runs (27 to 30 atoms): 149 to 929 s each on 16 vCPUs (AMD EPYC, Intel Xeon).", "relaxation with outer waters by B3LYP-D4 in C-PCM water, in PySCF, 2 runs (60 to 63 atoms): 718 to 1,455 s each on 32 vCPUs (AMD EPYC, Intel Xeon)."]}